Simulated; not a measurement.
{"formula": "BiSb3Se6", "space_group": "P2_1/m", "property": "large polarons", "method": {"name": "r²SCAN+rVV10, by Fröhlich's model and Feynman's solution of it, from the band masses, the Born charges and the vibrations at Γ, with the response to a field in r²SCAN", "program": "dft", "known_error": "In our tests on six simple semiconductors and halides, the electrons' coupling lay within 20% of the value that follows from measurements in five (listed by Devreese, arXiv:cond-mat/0004497) and was half of it in CuCl (whose measured phonon we took from memory), and holes, edges of d or f bands and compounds of Pb, Bi or Po weren't tested."}, "notes": ["Spin–orbit coupling is left out. Where an edge is made of the levels of Bi or Sb or Se, other than s levels, it can change that carrier's mass severalfold, and the other values change with the mass.", "Masses are in electron masses, at the polar phonons' energy from each band edge, and α is the Fröhlich coupling. The model leaves out short-range forces, which can trap a carrier whatever its α.", "Here k is in the reciprocal vectors of the cell that is given.", "The remaining notes are on the crystal's structure and ground state.", "The ground state's band edges weren't searched for again with spin–orbit coupling, so its gap with that may be too wide. The ground state's two gaps alone don't show whether spin–orbit coupling has inverted the bands.", "Without spin–orbit coupling, the gap in r²SCAN+rVV10 of a compound of Pb, Bi or Po can be far wider than the real one, as it is in PbTe and Bi₂Te₃.", "With spin–orbit coupling a gap in r²SCAN+rVV10 is usually too narrow, unless the bands are inverted, so it needn't be nearer the real one than the gap without."], "caution": "Some of these results are doubtful; see the notes after them.", "structure": {"cell": {"a": 11.912, "b": 4.034, "c": 12.282, "beta": 105.68}, "sites": [["Bi", "2e", 0.1757, 0.25, 0.4963], ["Sb", "2e", 0.3521, 0.25, 0.9323], ["Sb", "2e", 0.5865, 0.25, 0.6448], ["Sb", "2e", 0.9426, 0.25, 0.1678], ["Se", "2e", 0.1313, 0.25, 0.9836], ["Se", "2e", 0.2521, 0.25, 0.2946], ["Se", "2e", 0.5859, 0.25, 0.9066], ["Se", "2e", 0.6128, 0.25, 0.4397], ["Se", "2e", 0.7589, 0.25, 0.2428], ["Se", "2e", 0.975, 0.25, 0.6204]], "relaxed_in": "r²SCAN+rVV10", "starting_structure": "a calculated one from the Alexandria database"}, "values": {"electron_frohlich_coupling": null, "electron_polaron_binding_meV": null, "electron_polaron_mass_m_e": null, "hole_frohlich_coupling": null, "hole_polaron_binding_meV": null, "hole_polaron_mass_m_e": null, "mean_longitudinal_polar_phonon_meV": null}, "ground_state": {"method": "r²SCAN+rVV10", "program": "dft", "energy_above_hull_meV_per_atom": 23, "magnetic_order": "none"}, "notes_on_the_results": {"notes": ["A polar vibration is so soft that the coupling depends on small errors in the forces. The lowest polar one lies at 21 cm⁻¹, and its kinetic energy is 49% Sb and 41% Se. Adding (2.5 meV)² to the square of each vibration's energy changes the coupling by more than our limit of 8%.", "ε∞ is 15.67 and ε₀ is 78.9, and 1/ε∞ − 1/ε₀, as a mean over directions, is 0.0503. The longitudinal polar modes that screen most lie between 6 and 25 meV. One mean stands for them only roughly. Of all this, only ε∞ counts as a value.", "Electrons, at a point near k = (0.23, 0, −0.07): the conductivity mass is 0.19, and α uses ⟨√m⟩² = 0.20. Summed over the polar modes, α is 0.72, and with a mean phonon of 15 meV the length √(ħ/2mω) is 34.9 Å. The polaron is bound by 11.1 meV, and its mass is 0.22. By direction and band, the masses run from about 0.12 to 0.42 or more, so one mass stands for them only roughly. None of these numbers for the electrons counts as a value, since they rest on that soft vibration.", "Holes, at a point near k = (0.5, 0.15, −0.47): the conductivity mass is 0.56, and α uses ⟨√m⟩² = 0.61. Summed over the polar modes, α is 1.23, and with a mean phonon of 15 meV the length √(ħ/2mω) is 20.1 Å. The polaron is bound by 19.1 meV, and its mass is 0.71. By direction and band, the masses run from about 0.36 to 1.7 or more, so one mass stands for them only roughly. Another valley at the zone-boundary point k = (0, 0, 0.5), 0.13 eV further from the gap, is left out. None of these numbers for the holes counts as a value, since they rest on that soft vibration.", "With so narrow a calculated gap, ε∞ and a light band's mass can be far off, and the polarons' values with them."]}, "run_times": {"this_property": ["r²SCAN+rVV10 finite-difference Γ-point phonons with their ground state, 2 runs (20 atoms): 9.6 min (48 k-points) and 48 min (180 k-points) on 16 vCPUs (Intel Xeon).", "r²SCAN DFPT permittivity and Born charges with their ground state (20 atoms, 48 k-points, 144-point k-mesh for the density and further k-points of its own for the field's response): 22 s on one H100 GPU.", "r²SCAN+rVV10 single point with band energies, 7 runs (20 atoms, 48 k-points): from 10 s (bands at 5 k-points) to 89 s (bands at 393 k-points) on 16 vCPUs (AMD EPYC), summing to 3.1 min.", "Together these used 16 vCPU-hours and 22 s of an H100."]}}